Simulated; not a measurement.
{"material": "amorphous Ta₇₆Y₁₃Hf₁₁ oxide", "family": "amorphous high-κ oxides", "design": {"base": "Ta", "second": "Hf", "second_percent": 11, "third": "Y", "third_percent": 13, "fourth": null, "fourth_percent": 0, "nitrogen": 0}, "nominal_atomic_percent": {"Hf": 3.32, "O": 69.83, "Ta": 22.93, "Y": 3.92}, "method": "One cell of this glass, which learned potentials quenched from the melt and DFT then relaxed. One cell's values scatter about the glass's. Springs kept the hot anions from pairing. So fast a quench leaves more disorder than a real glass has, and the composition may really crystallise or unmix. VASP then calculated the cells in r²SCAN+rVV10 at one k-point, without spin. A cell counts as relaxed if no force is over 0.15 eV/Å. A learned potential proposes how the ions follow a strain or a field, and directions in which it slides are pinned. That can leave one cell's modulus a fifth too high. The moduli are Voigt's averages, an upper bound. Neighbours are counted within 1.32 times the cation's usual distance to its three nearest anions, and their means are over the cations. The mean bond length averages each kind of bond's median. The formation energy is from the elements' crystals and molecules, whose runs had their own cutoff and k-meshes, with no correction. The electrons' responses are plain r²SCAN's. The spectrum is of independent electrons on a finer mesh, with the empty bands raised by HSE06's shift. Tauc's line is fitted where α is 30,000 to 200,000 per cm, and no gap is given where it ends well below the cells' lowest transitions. The index is at 633 nm, from ε∞ in a finite field, with that spectrum's dispersion.", "check_against_measurements": {"summary": "Against measurements on dense films and bulk glasses of oxides and oxynitrides, this method's mean error, and its root-mean-square error in a change, were: density 1% low and 5% (45 cases); Young's modulus 18% low and 21% (29 cases); index 1% high and 3% (34 cases); dielectric constant κ 3% low and 37% (76 cases); Tauc gap 13% low and 23% (31 cases, and 1 with no value). Over amorphous materials of all sorts, they were 1% high and 2% for 50 bond lengths, and 1% high and 13% for 53 coordination numbers. No formation energy or thermal conductivity was compared.", "properties": {"density": {"bar": "met", "least_change_taken_as_resolved": "12%"}, "Young's modulus": {"bar": "missed, with an error in a change of 21% (23% among films), against a bar of 11% and 64% for predicting no change", "least_change_taken_as_resolved": "26%"}, "refractive index": {"bar": "missed, with an error in a change of 4.1% among films, against a bar of 3.5% and 19% for predicting no change", "least_change_taken_as_resolved": "7%"}, "dielectric constant κ": {"bar": "missed, with an error in a change of 37% (45% among films), against a bar of 15% and 90% for predicting no change", "least_change_taken_as_resolved": "57%"}, "Tauc gap": {"bar": "missed, with an error in a change of 23%, against a bar of 9% and 39% for predicting no change", "least_change_taken_as_resolved": "26%"}, "mean bond length": {"bar": "missed, with an error in a change of 2.7% among films, against a bar of 2% and 22% for predicting no change", "least_change_taken_as_resolved": "4%"}, "mean coordination number": {"bar": "missed, with an error in a change of 13% (15% among films), against a bar of 10% and 69% for predicting no change", "least_change_taken_as_resolved": "17%"}}}, "atoms_in_the_cell": {"Hf": 4, "O": 70, "Ta": 23, "Y": 3}, "density_g_per_cm3": 7.715, "youngs_modulus_gpa": 94.726, "mean_coordination": 5.967, "mean_bond_length_angstrom": 2.037, "formation_energy_ev_per_atom": -3.176, "bulk_modulus_gpa": 83.739, "shear_modulus_gpa": 36.115, "failures": [], "structure_from_the_learned_potential": {"cubic_cell_side_angstrom": 11.091, "positions_angstrom": {"Hf": [[7.761, 1.088, 0.808], [4.552, 9.778, 6.107], [1.124, 7.774, 0.555], [7.714, 8.808, 7.8]], "O": [[3.763, 8.392, 4.411], [10.117, 3.542, 3.698], [9.463, 7.487, 8.304], [1.865, 5.946, 0.259], [0.096, 4.132, 1.145], [6.53, 5.061, 10.171], [9.542, 1.228, 10.302], [3.695, 3.596, 6.572], [6.014, 9.839, 4.512], [3.442, 8.091, 6.848], [10.767, 7.185, 1.941], [5.019, 9.168, 2.023], [1.553, 5.367, 8.673], [5.063, 0.662, 6.401], [4.591, 2.97, 10.369], [3.197, 5.557, 3.848], [8.812, 8.873, 3.139], [0.129, 10.203, 2.332], [8.278, 5.16, 2.199], [9.662, 1.45, 1.737], [5.412, 6.135, 5.508], [8.979, 11.083, 4.661], [5.907, 9.299, 7.368], [8.393, 7.025, 0.506], [2.193, 8.334, 9.719], [9.365, 6.23, 4.314], [2.432, 7.489, 2.223], [7.457, 10.374, 1.603], [8.528, 0.791, 7.688], [6.718, 1.201, 10.188], [10.664, 9.035, 10.96], [1.257, 1.694, 1.007], [6.028, 3.068, 4.67], [0.708, 7.756, 7.282], [4.92, 8.807, 10.301], [0.113, 3.362, 8.816], [6.263, 1.578, 2.152], [0.311, 0.051, 5.06], [0.138, 0.448, 7.874], [1.781, 0.336, 9.977], [9.564, 9.56, 6.837], [4.062, 0.43, 0.04], [3.563, 2.801, 1.656], [4.096, 6.456, 8.918], [7.525, 3.161, 0.453], [3.502, 10.446, 8.435], [3.831, 1.895, 4.402], [4.917, 6.484, 0.666], [2.687, 10.692, 3.47], [5.45, 4.411, 2.597], [2.643, 10.75, 6.185], [2.039, 3.685, 10.648], [2.625, 5.767, 6.646], [0.873, 4.106, 5.865], [1.825, 1.923, 6.446], [8.101, 4.197, 5.656], [7.123, 7.461, 9.249], [2.704, 2.221, 8.689], [8.124, 7.636, 6.172], [8.226, 3.268, 8.887], [5.959, 2.903, 7.841], [1.227, 2.155, 3.569], [10.194, 5.591, 6.643], [6.969, 7.32, 3.019], [10.987, 6.73, 10.26], [9.565, 4.756, 10.462], [10.896, 8.349, 4.785], [8.521, 9.567, 9.576], [10.019, 2.388, 6.508], [2.357, 9.564, 0.843]], "Ta": [[4.984, 2.638, 2.906], [9.777, 0.266, 6.402], [6.738, 9.212, 2.946], [9.995, 7.404, 6.318], [6.316, 2.959, 9.713], [2.841, 2.04, 10.862], [3.475, 9.964, 10.28], [9.297, 7.968, 10.102], [10.348, 9.894, 3.878], [8.034, 4.983, 0.301], [5.434, 6.933, 10.043], [11.023, 2.665, 2.243], [2.113, 0.978, 4.711], [0.498, 4.858, 10.348], [1.938, 3.912, 7.289], [2.046, 0.591, 7.907], [2.268, 7.227, 8.103], [9.901, 4.031, 5.527], [9.624, 2.175, 8.674], [3.685, 6.58, 5.269], [9.09, 6.957, 2.635], [5.136, 2.472, 6.214], [3.271, 9.101, 2.625]], "Y": [[6.906, 5.238, 4.21], [3.452, 5.29, 1.661], [0.02, 0.031, 0.281]]}}, "structure_relaxed_by_dft": {"cubic_cell_side_angstrom": 11.047, "positions_angstrom": {"Hf": [[7.726, 1.045, 0.762], [4.513, 9.73, 6.108], [1.115, 7.776, 0.574], [7.718, 8.845, 7.777]], "O": [[3.741, 8.351, 4.393], [10.014, 3.492, 3.688], [9.442, 7.513, 8.286], [1.892, 5.992, 0.199], [0.214, 4.182, 1.229], [6.534, 5.047, 10.112], [9.485, 1.247, 10.234], [3.663, 3.603, 6.562], [5.984, 9.8, 4.51], [3.441, 8.041, 6.819], [10.735, 7.121, 1.952], [5.032, 9.103, 2.013], [1.541, 5.367, 8.638], [4.994, 0.665, 6.399], [4.569, 2.982, 10.339], [3.162, 5.492, 3.794], [8.801, 8.79, 3.16], [0.152, 10.125, 2.304], [8.25, 5.087, 2.231], [9.619, 1.438, 1.702], [5.356, 6.07, 5.489], [8.924, 11.046, 4.585], [5.895, 9.271, 7.349], [8.371, 6.957, 0.553], [2.182, 8.332, 9.677], [9.402, 6.107, 4.343], [2.392, 7.467, 2.236], [7.479, 10.292, 1.593], [8.46, 0.799, 7.644], [6.677, 1.173, 10.104], [10.603, 9.007, 10.959], [1.235, 1.701, 0.966], [6.034, 3.027, 4.625], [0.709, 7.789, 7.278], [4.921, 8.757, 10.258], [0.145, 3.358, 8.748], [6.232, 1.508, 2.118], [0.3, 0.077, 5.017], [0.102, 0.47, 7.835], [1.779, 0.3, 9.921], [9.544, 9.558, 6.766], [4.059, 0.447, 0.019], [3.536, 2.748, 1.65], [4.083, 6.422, 8.87], [7.462, 3.114, 0.447], [3.511, 10.396, 8.362], [3.812, 1.924, 4.396], [4.896, 6.419, 0.652], [2.702, 10.671, 3.442], [5.438, 4.377, 2.543], [2.584, 10.686, 6.143], [2.075, 3.719, 10.64], [2.544, 5.756, 6.589], [0.831, 4.075, 5.807], [1.813, 1.919, 6.426], [8.022, 4.213, 5.712], [7.147, 7.475, 9.26], [2.673, 2.209, 8.674], [8.109, 7.633, 6.154], [8.189, 3.306, 8.835], [5.922, 2.9, 7.803], [1.221, 2.154, 3.541], [10.168, 5.593, 6.711], [6.957, 7.261, 3.039], [10.902, 6.706, 10.252], [9.575, 4.631, 10.513], [10.904, 8.289, 4.756], [8.512, 9.599, 9.56], [9.934, 2.407, 6.461], [2.377, 9.535, 0.836]], "Ta": [[4.983, 2.602, 2.882], [9.704, 0.332, 6.315], [6.735, 9.162, 2.956], [9.986, 7.408, 6.315], [6.292, 2.951, 9.668], [2.831, 2.018, 10.814], [3.475, 9.917, 10.214], [9.232, 7.952, 10.084], [10.337, 9.84, 3.864], [8.005, 4.933, 0.337], [5.432, 6.882, 9.997], [10.967, 2.671, 2.244], [2.116, 0.983, 4.69], [0.521, 4.849, 10.328], [1.888, 3.9, 7.255], [2.011, 0.573, 7.872], [2.263, 7.196, 8.083], [9.823, 4.117, 5.493], [9.573, 2.192, 8.602], [3.636, 6.538, 5.214], [9.071, 6.883, 2.661], [5.103, 2.469, 6.178], [3.273, 9.067, 2.604]], "Y": [[6.843, 5.193, 4.198], [3.391, 5.19, 1.604], [11.039, 0.046, 0.25]]}}, "run_times": ["melt and quench on the learned potential PET-MAD-S 1.6 (with VASP's single points, to correct its pressure), 6 runs (96 to 103 atoms): 5,381 to 6,506 s each on 4 vCPUs (AMD EPYC).", "r²SCAN+rVV10 relaxation in VASP, 6 runs (96 to 103 atoms): 299 to 1,904 s each on 16 vCPUs (AMD EPYC, Intel Xeon).", "r²SCAN response to a field in VASP, 4 runs (96 to 103 atoms): 1,402 to 3,772 s each on 16 vCPUs (AMD EPYC, Intel Xeon).", "r²SCAN+rVV10 force constants in VASP, 4 runs (96 to 103 atoms): 543 to 1,105 s each on 16 vCPUs (AMD EPYC, Intel Xeon).", "r²SCAN+rVV10 elastic constants in VASP, 6 runs (96 to 103 atoms): 858 to 1,657 s each on 16 vCPUs (AMD EPYC, Intel Xeon).", "HSE06 levels in VASP, 4 runs (96 to 103 atoms): 284 to 502 s each on 16 vCPUs (AMD EPYC, Intel Xeon).", "r²SCAN optical spectrum in VASP, 4 runs (96 to 103 atoms): 467 to 1,299 s each on 16 vCPUs (AMD EPYC, Intel Xeon).", "r²SCAN response to a field in VASP (again, by damped steps, as the Born charges had missed their sum rule), 2 runs (99 to 103 atoms): 8,219 to 9,401 s each on 16 vCPUs (AMD EPYC)."]}